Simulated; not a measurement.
{"step": "CH3OH* → CH3* + OH*", "face": "NiAl(110)", "about": "Part of a network of reactions for the thermal atomic layer deposition of NiAl on itself. The slab was cut from the crystal at rev-vdW-DF2's lattice (a = 2.881 Å), and is 6.2 Å thick, with its lowest 50% of atoms held and Al and Ni outermost. In rev-vdW-DF2 it had the lowest surface energy of 8 endings of 5 low-index faces that aren't polar, each in its smallest cell, at chemical potentials midway between those of the film's equilibria with its two neighbouring solids. In rev-vdW-DF2's tests of this slab with Cl, CO and an adatom, a finer k-mesh than the energies' moved an energy of adsorption by up to 0.02 eV (1.2%), a wider cell (where the site was the same) by 0.01 eV (1.1%), and more held layers by 0.04 eV (2.9%), where the percentages are of those energies' mean size.", "method": "Plane-wave PAW DFT in our DFT code. rev-vdW-DF2 made the structures and vibrations, from starts that learned potentials proposed, and r²SCAN+rVV10, optB88-vdW and RPBE are single points on those structures. optB88-vdW is close kin to rev-vdW-DF2, so their agreement shows little, and RPBE has no dispersion, so it binds large fragments too weakly. A star marks what is adsorbed. Each fragment is alone in its cell on a clean face, where a film that grows is crowded and rough. Energies are electronic, with no zero-point energy unless they say so. The slab is Al32Ni32, with its lowest 32 atoms held, in a cell of 0.94 nm² by 22.5 Å, with a dipole correction. Its k-mesh is 2×2 shifted for structures and 3×3 for energies, which are extrapolated from a Gaussian smearing of 0.2 eV. Each energy had a search for lower electronic states. rev-vdW-DF2's also tested for a magnet, and the other methods have spin only where it found one. Wavenumbers are with the slab held still, so by the reduced mass the stretch of a bond to one of its atoms is too low, by up to about half where that atom is much the lighter. Reactants and products are each at their lowest found, and apart, from runs that aren't among those timed here. Free molecules and solids were relaxed in rev-vdW-DF2 too, in cells and meshes of their own, and each method has one cutoff for them and the slab. Atoms count as bonded within 1.22 times the sum of their covalent radii plus 0.1 Å, and hollows of different stacking aren't told apart.", "search": "The learned potential PET-MAD began 18 scans and 40 guesses with the bonds half made, and refined the lowest, which it also tried at 24 other places. Another learned potential climbed from 32 copies of the lowest tops. DFT tried 4 of the lowest paths, and a lower one may exist. Moves between sites and conformers are taken to be faster than the step. One calculator jumped between all these structures, which is the likely cause of any warning on its trajectory's energy.", "known_errors": ["Against 15 barriers of small molecules on Ru, Rh, Ir and NiAl, derived from measurements (three are those of functionals that match molecular beams, one of them RPBE), the mean absolute error was 0.41 eV (46% of the mean size) in rev-vdW-DF2, 0.50 (55%) in r²SCAN+rVV10, 0.35 (39%) in optB88-vdW and 0.16 (18%) in RPBE. On average rev-vdW-DF2 put the 7 from the gas 0.56 eV (77%) too low, the 5 splittings on the surface 0.29 eV (31%) too low and the 3 recombinations 0.28 eV (22%) too high. In rev-vdW-DF2, 29 differences between them of over 0.2 eV (0.87 on average) were 58% off, and 86% had the right sign. So rev-vdW-DF2 missed our pass mark (0.2 eV and 25%, with differences under 50% off and 85% right in sign). RPBE met it. Trends between faces are barely tested. No measured case had a halogen, a precursor or a large ligand, or was on Mo or a silicide.", "A random 162 steps were searched again on PET-MAD alone, about three times as hard and from another seed. In rev-vdW-DF2 its top was over 0.1 eV lower (about 14% of a typical barrier) in 24, and that much higher in 11. Only 10 of the lower ones were converged saddles that lead to the products, and those were at most 0.5 eV lower.", "As a test of the program alone, VASP made r²SCAN+rVV10 single points on the same structures for 1099 steps of smaller fragments without spin. Its barriers differed from our DFT code's by a mean 0.004 eV (0.6% of their mean size), and by at most 0.03."], "outcome": "The top is a saddle that was converged on DFT's forces, with a negative curvature along its mode. DFT relaxations from its two sides gave the structures before and after it. Those could stop at 0.05 eV/Å, so either may be a shelf and no true minimum.", "top_above_the_reactants_eV": {"rev-vdW-DF2": 1.35, "r²SCAN+rVV10": 1.24, "optB88-vdW": 1.25, "RPBE": 1.39, "range": "0.15 eV, 11% of their mean size (0.11 eV without RPBE)"}, "top_above_the_free_molecule_eV": {"rev-vdW-DF2": 0.63, "r²SCAN+rVV10": 0.43, "optB88-vdW": 0.49, "RPBE": 1.19, "range": "0.76 eV, 111% of their mean size (0.20 eV without RPBE)", "signs": "agree"}, "reaction_energy_eV": {"rev-vdW-DF2": -0.41, "r²SCAN+rVV10": -0.61, "optB88-vdW": -0.39, "RPBE": -0.08, "range": "0.53 eV, 142% of their mean size (0.22 eV without RPBE)", "signs": "agree"}, "rates": {"about": "By transition-state theory, at kT/h over the highest in free energy of the top and the two sides, with no tunnelling, diffusion or count of equivalent paths. Where two fragments meet, a constant is per site, and is to be multiplied by both coverages. The adsorbate's atoms vibrate harmonically on a rigid slab, with imaginary modes and those under 50 cm⁻¹ raised to that, which understates the entropy of what is loosely bound.", "°C": [200, 300, 400], "forward": {"rev-vdW-DF2_zero_point_change_to_the_top_eV": -0.2, "rev-vdW-DF2_prefactor_over_the_top_at_300_°C_per_s": "2.9e+13", "log10_rate_constant_per_s": {"rev-vdW-DF2": [1.1, 3.4, 5.0], "r²SCAN+rVV10": [2.2, 4.3, 5.8], "optB88-vdW": [2.2, 4.3, 5.8], "RPBE": [0.6, 3.0, 4.7], "range": [1.6, 1.3, 1.1], "range_without_RPBE": [1.1, 0.9, 0.8]}}, "backward": {"rev-vdW-DF2_zero_point_change_to_the_top_eV": -0.05, "rev-vdW-DF2_prefactor_over_the_top_at_300_°C_per_s": "2.2e+14", "log10_rate_constant_per_s": {"rev-vdW-DF2": [-4.0, -0.7, 1.6], "r²SCAN+rVV10": [-5.1, -1.6, 0.9], "optB88-vdW": [-2.7, 0.4, 2.5], "RPBE": [-1.0, 1.8, 3.8], "range": [4.1, 3.4, 2.9], "range_without_RPBE": [2.4, 2.0, 1.6]}}, "from_the_gas": {"about": "Of an ideal gas that is trapped at every collision, and then either leaves or takes this step, on 15 sites a nm².", "collisions_per_site_and_s_at_10_Pa": [14000.0, 13000.0, 12000.0], "log10_chance_per_collision": {"rev-vdW-DF2": [-7.8, -6.6, -5.8], "r²SCAN+rVV10": [-5.7, -4.9, -4.3], "optB88-vdW": [-6.4, -5.5, -4.8], "RPBE": [-13.7, -11.6, -10.0], "range": [8.0, 6.7, 5.7], "range_without_RPBE": [2.1, 1.7, 1.5]}}}, "in_rev-vdW-DF2": {"apart": {"CH3OH*": "O to 1 Al", "CH3*": "C to 1 Al and 2 Ni", "OH*": "O to 2 Al"}, "along_the_path": {"before": {"eV_against_the_top_on_the_structures_mesh": -1.48, "parting_C1–O5_Å": 1.46, "bonded": "O to 1 Al"}, "top": {"eV_against_the_top_on_the_structures_mesh": 0.0, "parting_C1–O5_Å": 2.42, "bonded": "O to 2 Al"}, "after": {"eV_against_the_top_on_the_structures_mesh": -1.98, "parting_C1–O5_Å": 3.16, "bonded": "C to 1 Al and 2 Ni; O to 2 Al"}}, "at_the_top": {"bonds_to_the_slab_Å": {"O5–Al(s)": [1.98, 1.99]}, "own_bonds_Å": {"C1–H2": 1.09, "C1–H3": 1.09, "C1–H4": 1.09, "O5–H6": 0.99}, "bader_charge_e": -0.82, "bader_charges_e": {"C1": -0.07, "H2": 0.04, "H3": 0.04, "H4": 0.04, "O5": -1.42, "H6": 0.55}, "work_function_eV": {"clean": 4.89, "with_it": 4.46}, "moment_of_the_cell_μB": 0.73, "largest_move_of_a_slab_atom_Å": 0.13, "wavenumbers_cm-1": "202i 43i 59 91 121 223 292 340 442 495 730 735 1352 1356 3022 3198 3209 3452", "structure_Å": "C1 0.00 0.00 3.14; H2 0.79 -0.45 2.55; H3 0.16 0.98 3.59; H4 -0.83 -0.62 3.48; O5 -1.41 1.02 1.47; H6 -2.08 1.50 2.02; Al(s) -0.44 2.08 0.09; Al(s) -2.08 -0.23 0.09"}}, "notes": ["The top's structure and vibrations were found without spin. Its single point has spin, which lowers it by 0.15 eV in rev-vdW-DF2.", "No barrier was sought between the gas and its adsorbed state."], "doubts": ["Some of these results are doubtful; see the notes after them."], "notes_on_the_results": {"doubts": ["The top has a force of 0.50 eV/Å in the run that gave its energy."]}, "run_times": ["a search for a fragment's poses with the learned potential PET-MAD (70 atoms): 117 s on 16 vCPUs (AMD EPYC).", "a search for a step's saddles with the learned potential PET-MAD (70 atoms): 1,282 s on 16 vCPUs (AMD EPYC).", "rev-vdW-DF2 search for a saddle and its ends in our DFT code, with the learned potential PET-MAD choosing the steps, 3 runs (70 atoms): 526 to 6,625 s each on 16 vCPUs (AMD EPYC).", "rev-vdW-DF2 relaxation of a slab in our DFT code (64 atoms): 23 s on 16 vCPUs (AMD EPYC).", "rev-vdW-DF2 single point on a slab in our DFT code, with a search for lower electronic states, 3 runs (64 to 70 atoms): 11 to 343 s each on 16 vCPUs (AMD EPYC).", "r²SCAN+rVV10 single point on a slab in our DFT code, with a search for lower electronic states, 2 runs (64 to 70 atoms): 71 to 267 s each on 16 vCPUs (AMD EPYC).", "optB88-vdW single point on a slab in our DFT code, with a search for lower electronic states, 2 runs (64 to 70 atoms): 18 to 184 s each on 16 vCPUs (AMD EPYC).", "RPBE single point on a slab in our DFT code, with a search for lower electronic states, 2 runs (64 to 70 atoms): 17 to 155 s each on 16 vCPUs (AMD EPYC).", "searches for saddles and their ends with a learned potential, and not DFT (70 atoms): 10 s on one shared H100.", "rev-vdW-DF2 force constants of an adsorbate by finite differences in our DFT code (70 atoms): 363 s on 16 vCPUs (AMD EPYC)."]}